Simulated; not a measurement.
{"formula": "SnHPO4", "space_group": "P2_1/c", "property": "point defect", "of": {"defect": "C on O's site", "site": ["O", "4e", 0.4878, 0.0805, 0.7699]}, "method": {"name": "r²SCAN+rVV10 supercell at one k-point, searched from several starting structures in PBEsol, corrected for its size, and set against HSE06's band edges", "program": "VASP 6.6.1, with our DFT code for the band edges and the permittivity, and pydefect 0.10.1 for the correction", "known_error": "Twenty-four acceptors' levels were 0.26 eV from measured ones on average, and mostly too deep; formation energies were 0.5 eV off for Schottky and Frenkel pairs, nearly all in halides, and a like calculation of neutral oxygen vacancies was 0.8 eV off."}, "notes": ["Charges from +2 to −4 were calculated, in a supercell of 112 atoms whose images lie 10.1 Å apart. There, at one mean-value k-point, away from Γ, VASP relaxed 25 defect structures with PBEsol, and then, with r²SCAN+rVV10, the best at each charge that the defect held. A relaxation stops, often at its first step in the second functional, once it is predicted to gain under 4 meV more in the first or 8 meV in the second, and that gain is counted. One that runs out of steps may have up to 50 meV left. The size correction (after Kumagai and Oba) uses a static permittivity of 10 to 44 by axis. Of three sites it is on the one that is lowest at a charge of −2, by 0.08 and 1.04 eV in PBEsol. Its other charges were started only there, and on another site its levels may differ. Of the four sites that O has, only three were calculated.", "The remaining notes are on the crystal's structure and ground state.", "The gap in r²SCAN+rVV10 is typically 20 to 30% too narrow, by our tests."], "caution": "Some of these results are doubtful; see the notes after them.", "structure": {"cell": {"a": 4.595, "b": 13.431, "c": 5.753, "beta": 98.37}, "sites": [["Sn", "4e", 0.0609, 0.1552, 0.119], ["H", "4e", 0.4118, 0.0131, 0.7093], ["P", "4e", 0.4184, 0.6506, 0.9251], ["O", "4e", 0.186, 0.7183, 0.7864], ["O", "4e", 0.3127, 0.2135, 0.4658], ["O", "4e", 0.3039, 0.59, 0.1151], ["O", "4e", 0.4878, 0.0805, 0.7699]], "relaxed_in": "r²SCAN+rVV10", "starting_structure": "a measured one from the Crystallography Open Database"}, "values": {"host_band_gap_eV": 4.45, "stable_charges": [2, 1, 0, -1, -2], "further_charges_may_be_stable": true, "transition_levels": [{"charges": "+2/+1", "above_valence_band_eV": 0.45, "below_conduction_band_eV": 4.01}, {"charges": "+1/0", "above_valence_band_eV": 0.56, "below_conduction_band_eV": 3.89}, {"charges": "0/-1", "above_valence_band_eV": 1.81, "below_conduction_band_eV": 2.64}, {"charges": "-1/-2", "above_valence_band_eV": 1.92, "below_conduction_band_eV": 2.53}], "formation_energy_with_fermi_level_at_valence_band_top_eV": {"+2": 2.52, "+1": 2.96, "0": 3.52, "-1": 5.33, "-2": 7.25}, "formation_energy_with_fermi_level_in_mid_gap_eV": 2.8, "growth_for_these_energies": {"chemical_potentials_from_elements_at_0_K_eV": {"C": -0.37, "O": -3.12}, "in_equilibrium_with": ["solid Sn₂P₂O₇ from the Materials Project", "solid CH₄ from the Materials Project", "solid SnPO₄ (structure by analogy)"]}, "unpaired_electrons": {"+2": 0, "+1": 1, "0": 0, "-1": 1, "-2": 0}, "capture_of_a_carrier": {"charge_before": -1, "captures": "electron", "zero_phonon_line_eV": 2.53, "relaxation_energy_eV": 1.18, "mean_phonon_energy_meV": 76, "huang_rhys_factor": null, "classical_barrier_to_nonradiative_capture_eV": 0.39, "emission_peak_if_radiative_eV": 1.35, "emission_width_at_300_K_eV": 0.74}}, "ground_state": {"method": "r²SCAN+rVV10", "program": "our DFT code", "energy_above_hull_meV_per_atom": 0, "magnetic_order": "none"}, "notes_on_the_results": {"notes": ["Aligned by the mean electrostatic potential, HSE06's valence-band top lies 0.41 eV below r²SCAN+rVV10's, and its conduction-band bottom 0.34 eV above r²SCAN+rVV10's, whose gap is 3.70 eV with the supercell's settings. These values leave out spin–orbit coupling, which narrows the ground state's gap by 0.03 eV. Unless it is said below, a deep level stays put while those edges move, so its depth changes by that edge's shift.", "At a charge of −2, it has 1 H at 1.09 Å, where O had 1 H at 1.01 Å, and lies 0.5 Å off the site. At a charge of −1, with one unpaired electron and 69% of the atoms' spin on one C and one Sn, it has 1 H at 1.09 Å, where O had 1 H at 1.01 Å, and lies 0.6 Å off the site, and one H atom has moved 0.8 Å off its site. At a charge of 0, it has 1 H at 1.09 Å, where O had 1 H at 1.01 Å, and lies 0.8 Å off the site, and one H atom has moved 0.9 Å off its site. At a charge of −4, it has 1 H at 1.10 Å, where O had 1 H at 1.01 Å, and lies 0.5 Å off the site, and 2 Sn atoms have moved 0.9 Å towards the defect's site. At a charge of +1, with one unpaired electron and 72% of the atoms' spin on one C and one Sn, it has 1 H at 1.10 Å, where O had 1 H at 1.01 Å, and lies 0.8 Å off the site, and one H atom has moved 1.0 Å off its site.", "By these energies the crystal can't form from H₂ and O₂ at 1000 K and 1 bar (−0.71 eV for H and −1.10 eV for O), so the growth that needs the least of those gases is taken, whether or not it is the best.", "At a charge of −1 the defect can capture an electron from the conduction-band bottom, which frees 2.53 eV. The atoms then move, by 5.2 amu^½ Å in mass-weighted distance, and give 1.18 eV to phonons, so the emission peaks at 1.35 eV. Of that relaxation, 0.43 eV is the correction for the cell's size, mostly for the ions' polarisation beyond it. The motion and its forces are only those within the cell. By the forces that set off that motion, the phonons' mean energy is 76 meV, and so the Huang–Rhys factor is 15. That makes the band 0.71 eV wide at half its height in the cold, and 0.74 eV at 300 K. The two states' parabolas cross 0.39 eV up, which is the classical barrier to capture without light. Any error in HSE06's gap passes into these energies. Stiff modes rule the phonons' mean energy, and far softer ones the atoms' motion, so that Huang–Rhys factor can't be trusted. The electron is taken from its band's edge, though by this method it first traps itself in this crystal, by 0.52 eV, which would lower the zero-phonon line by as much. In our tests in GaN, this method's emission peaks were 0.15 to 0.9 eV too low.", "At a charge of −4, but for the move of the conduction-band bottom to HSE06's, electrons are bound hardly more deeply than in the perfect crystal, if at all, and may lie on the host. So that charge isn't counted. Whether a charge more negative than −2 is stable isn't known, since that turns on an energy that this method can't give.", "These numbers aren't settled, and are only for information. With the Fermi level at the valence-band top, the formation energy came out at 11.20 eV at a charge of −3 and 14.68 eV at −4. Counted from the valence-band top, the runs put the level (−2/−4) at 3.71 eV.", "With the Fermi level less than 0.82 eV below the conduction-band bottom its energy is below zero, so it would form until it had pushed the Fermi level back.", "By this method, the last hole at a charge of +2 and +1 is bound hardly more deeply, if at all, than one that traps itself in the perfect crystal, which gains 0.87 eV with its self-interaction avoided. So it may belong or pass to the host, and those charges may not be stable. The charges +1 and −1 are stable by 0.06 eV at most, which is within this method's error, so they may not all be stable. Its structure at a charge of +2 isn't described here, and may differ by bonds that are broken or made. Only the nearest neighbours are listed, so longer bonds may be left out. HSE06 often makes so wide a gap too narrow, by a few tenths of an eV or, in the widest, by over 2 eV, so levels may lie further from one edge or both than is given, and one just inside the true gap may be missed. The edges' error also passes into the formation energies of charged states, and of those with a shallow or localised carrier."]}, "run_times": {"this_property": ["Our DFT code, r²SCAN single point (28 atoms, 30 k-points): 19 s on 4 vCPUs (AMD EPYC).", "Our DFT code, r²SCAN single point (28 atoms, 112 k-points): 16 s on 16 vCPUs (AMD EPYC).", "Our DFT code, r²SCAN single point with band energies, 2 runs (28 atoms, 30 k-points): 16 s (bands at 72 k-points) and 17 s (bands at 17 k-points) on 16 vCPUs.", "Our DFT code, HSE06 single point (28 atoms, 16 k-points): 72 s on 16 vCPUs (AMD EPYC).", "Our DFT code, r²SCAN single point with band energies (28 atoms, 72 k-points, bands at 4 k-points): 16 s on 16 vCPUs (AMD EPYC).", "Our DFT code, r²SCAN DFPT Γ-point phonons, permittivity and Born charges with their ground state (28 atoms, 30 k-points, further k-points of its own for the field's response): 73 s on 16 vCPUs (AMD EPYC).", "pydefect, finite-size charge corrections, 41 runs: 2 to 10 s each on 4 vCPUs, summing to 2.9 min.", "Its runs, timed or not, include those on the perfect crystal, and any on an element, but not those behind its hull of competing phases."]}}